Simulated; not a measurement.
{"formula": "NdVO3", "space_group": "P-1", "property": "magnetic ground state among collinear orders", "method": {"name": "r²SCAN+U (U = 1 eV on V)", "program": "our DFT code", "known_error": "On oxides and halides with a U in our tests, it told rightly whether a magnet has a net moment or is an antiferromagnet in 158 of 184, missed measured ordered moments by 0.3 μB on average, and gave an order to 10 of 11 that really have none. Its competing phases and elements may have used one too. Put on one zero, their energies agreed within 0.13 meV per atom in nine of ten, but about one magnetic run in fifty ended in another state."}, "notes": ["The moments are spins alone, and a site's is that within a sphere whose radius is about 0.4 of its atom's shortest bond.", "A label such as V3 counts that element's sites, in the structure's order.", "Nd is calculated as trivalent, with its 4f electrons held in the core, so their moment and levels are left out. Its PAW file is pslibrary's, regenerated with an added f projector that was set by agreement with VASP.", "In our tests on oxides, the gap in r²SCAN with a U missed measured ones by 0.5 eV on average, and was about as often too wide as too narrow.", "With a U, an order of the d orbitals can distort a crystal far more than it really does."], "caution": "Some of these results are doubtful; see the notes after them.", "values": {"magnetic_order_without_4f_moments": "antiferromagnetic", "kind_of_order_is_decided_in_this_method": true, "net_moment_without_4f_moments_μB_per_formula_unit": 0.0, "site_moments_without_4f_moments_μB": {"V3": [1.49, -1.49], "V1": [1.49, -1.49], "V2": [1.48, -1.48], "V4": [1.48, -1.48]}, "list_of_orders": [{"order": "spins opposed in half of the V–V pairs at 3.87 Å, half at 3.93 Å, all at 5.44 Å and half at 5.49 Å", "energy_meV_per_magnetic_atom": -10.7}, {"order": "spins opposed in none of the V–V pairs at 3.87 Å, all at 3.93 Å, none at 5.44 Å and all at 5.49 Å", "energy_meV_per_magnetic_atom": -10.4}, {"order": "spins opposed in none of the V–V pairs at 3.87 Å, half at 3.93 Å, all at 5.44 Å and half at 5.49 Å", "energy_meV_per_magnetic_atom": -8.7}, {"order": "spins opposed in none of the V–V pairs at 3.87 Å, half at 3.93 Å, none at 5.44 Å and half at 5.49 Å", "energy_meV_per_magnetic_atom": -6.3}, {"order": "parallel spins", "energy_meV_per_magnetic_atom": 0}, {"order": "the ground state's order (spins opposed in all of the V–V pairs at 3.87 Å, half at 3.93 Å, all at 5.44 Å and half at 5.49 Å)", "energy_meV_per_magnetic_atom": 4.3}, {"order": "spins opposed in all of the V–V pairs at 3.87 Å, all at 3.93 Å, none at 5.44 Å and none at 5.49 Å", "energy_meV_per_magnetic_atom": 6.4}]}, "structure": {"cell": {"a": 5.445, "b": 5.587, "c": 7.827, "alpha": 89.75, "beta": 89.77, "gamma": 88.69}, "sites": [["Nd", "2i", 0.0072, 0.5504, 0.2501], ["Nd", "2i", 0.484, 0.0532, 0.2497], ["V", "1a", 0, 0, 0], ["V", "1b", 0, 0, 0.5], ["V", "1e", 0.5, 0.5, 0], ["V", "1h", 0.5, 0.5, 0.5], ["O", "2i", 0.0886, 0.023, 0.7545], ["O", "2i", 0.2009, 0.2878, 0.4537], ["O", "2i", 0.2104, 0.2978, 0.046], ["O", "2i", 0.2936, 0.792, 0.4543], ["O", "2i", 0.2941, 0.793, 0.0449], ["O", "2i", 0.4145, 0.5246, 0.7453]], "relaxed_in": "r²SCAN+U (U = 1 eV on V)", "starting_structure": "a calculated one from the Materials Project"}, "ground_state": {"method": "r²SCAN+U", "program": "our DFT code", "energy_above_hull_meV_per_atom": 0}, "notes_on_the_results": {"notes": ["By their coarse meshes of k-points, the list's energies can be several meV off.", "The crystal's structure is within 0.1 Å of space group P2_1/m.", "The crystal's relaxation began in space group Pnma with 20 atoms in the primitive cell, and didn't keep that symmetry.", "Spins are parallel out to 3.86 Å, and opposed in all of the V1–V2 pairs at 3.91 Å and in all of the V3–V4 pairs at 3.91 Å. The pairs that O bridges at over 140° are V–O–V at 3.86 Å (151°), all parallel; and V–O–V at 3.91 Å (151 to 152°) and 3.94 Å (152°), all opposed.", "This is the lowest state found from 22 collinear starts. The list's distances and energies, per V, are from rougher runs with fewer k-points, on the structure to which parallel spins first relaxed. With the two compared states relaxed and with the full k-points, this state lies 17.4 meV per V below parallel spins. The order that is lowest in the list was relaxed too, and ended clearly higher. The list leaves out further states, from −2.4 up.", "This order ends lower than in the list, after a relaxation that strains the crystal by up to 2.0% and shifts atoms by up to 0.05 Å.", "Parallel spins gain 8.6 meV per V by a distortion that changes the crystal's symmetry, to which an opposed order led, and the comparison allows for that.", "The electrons with a U may settle in several states, and this is the lowest that a search found in this cell. The orbitals with a U have less symmetry than the starting structure, and the atoms were free to follow. A run that starts from free atoms' orbitals, with high parallel spins, ends instead in another insulating state. That lies 5 meV per atom above the lowest state that a search of the orbitals finds, with both on a starting guess that a learned potential had relaxed and DFT hadn't."]}}